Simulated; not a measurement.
{"material": "amorphous SiO₂/largely crystalline HfO₂ with an oxide layer of Tl", "family": "dipole layers between amorphous silica and largely crystalline hafnia", "design": {"dopant": "Tl", "codopant": null, "share": 50}, "added_cations_1e14_per_cm2": {"Tl": 7.26}, "method": "Learned potentials made this structure. NEP89 quenched the two films, and PET-MAD relaxed them, and then, with every mass set to 25 u, melted the middle of the stack at 5000 K, held it at 3200 K for 4.5 ps, cooled it to 1400 K in 9 ps and then to 100 K, and relaxed it. r²SCAN at 500 eV (PAW, Γ point, dipole correction) then relaxed it for up to 12 steps, towards 0.12 eV/Å. Atoms tagged 0 stayed where the potentials put them, and those tagged 2 moved as one body. The undoped stacks' and crystalline oxides' values were calculated beforehand in the DFT code, with the same PAW files. A threshold shift is the vacuum step of a blank, which is the same stack with a layer of HfO₂, less this stack's.", "check_against_measurements": "This method missed its check: for six elements, differences between mean shifts were 0.32 V off, where 0.25 was allowed and predicting no change gives 0.44. That supports a large change's direction, and not its size. The other quantities are unchecked. No measured shift was compared for Tl.", "limits": "There is no silicon channel, gate metal or fixed charge, and the layer was put at the interface by hand. The potentials have no explicit long-range electrostatics. PET-MAD's energies favour large dipoles more than r²SCAN's do, so it probably exaggerates differences between layers. The slab's free faces can set its gap. The melt's height is fixed by an assumed volume for each oxide, which the added thickness mostly repeats.", "note": "This is one small glass. Its step scatters from glass to glass by 0.6 to 1.2 V, depending on the layer, so only the mean of many is a prediction. A state's shares are as the DFT code divides it among the atoms, and another division would give other shares.", "zero_of_the_shifts": "The blank only adds HfO₂ to HfO₂, which should shift nothing, yet its vacuum step lies 0.26 ± 0.05 V from that of the stack with no layer, for an unknown cause. So the zero of these shifts is unsure by about that much, and those from the blank were mostly more negative than the measured ones.", "threshold_shift_of_all_cells_V": {"mean": -1.111, "standard_error": 0.082, "cells": 122, "mean_from_the_stack_with_no_layer": -0.859}, "r2SCAN": {"vacuum_step_hafnia_less_silica_eV": -1.354, "slab_gap_eV": 2.856, "highest_filled_state_shares": {"O": 0.71, "Si": 0.02, "Hf": 0.01, "Tl": 0.26}, "lowest_empty_state_shares": {"O": 0.3, "Si": 0.01, "Hf": 0.1, "Tl": 0.59}, "threshold_shift_V": 0.064, "largest_force_left_eV_per_angstrom": 0.076, "dopants": {"Tl": {"effective_coordination_number": 2.53, "oxygen_bond_angstrom": 2.471, "share_of_its_oxygens_on_Si": 0.18, "share_of_its_oxygens_on_Hf": 0.82}}, "Si_O_Si_bridges": 48, "oxygens_on_one_Si": 1, "O_O_bonds": 0}, "structure_from_the_learned_potentials": {"cell_angstrom": [10.5, 10.5, 29.0], "elements": "O Si O Si O O O Si Si Si Si O O O O O O O Si O O O O O O O O Si Si O O O Si Si Si Si O O O O O Si O Si Si O O Si O O O Si Si Si O O Si O O O O O O O O O O Si Si O O Si O O O Hf Hf O O O O Hf Hf O O Hf O O O Hf Hf O Hf O O O O O O Hf Hf Hf O Hf Hf O O O O O O O O O Hf Hf Hf O O O O Hf Hf O O O Hf O O Hf O Hf Hf O Hf O O O O Hf O O O O Tl Tl O Tl Tl O O Tl O Tl Tl Tl", "tags": "000111001000100001110011001000101100001100001110000111111100111110111110122111221122221221111121112222111211111111122221222222111121212122122222111111111111", "positions_angstrom": [[5.39, 8.342, 5.744], [2.246, 3.444, 5.828], [2.34, 6.485, 7.812], [2.389, 8.948, 11.434], [9.121, 5.315, 10.583], [6.184, 9.419, 12.547], [1.194, 2.421, 5.11], [0.856, 8.887, 6.326], [7.796, 4.647, 9.954], [4.861, 2.137, 6.442], [2.404, 6.354, 6.183], [0.125, 1.775, 7.435], [9.761, 9.394, 10.206], [1.341, 10.381, 5.889], [5.27, 7.155, 8.06], [6.27, 3.005, 6.454], [5.158, 4.375, 8.303], [3.983, 5.305, 11.405], [1.75, 1.327, 11.041], [5.732, 6.834, 12.548], [3.773, 2.955, 5.535], [7.704, 4.504, 8.338], [0.313, 0.892, 11.723], [2.648, 4.455, 13.282], [3.962, 6.274, 5.814], [1.108, 8.76, 7.924], [2.384, 8.044, 10.102], [6.443, 4.4, 7.307], [5.823, 9.786, 6.358], [7.312, 9.922, 5.769], [7.435, 10.478, 10.342], [1.628, 7.661, 5.588], [5.526, 5.403, 11.752], [6.421, 2.757, 11.486], [0.986, 2.712, 8.415], [5.941, 8.342, 8.915], [6.418, 5.698, 6.315], [5.719, 9.681, 7.986], [2.696, 0.003, 11.128], [0.896, 8.899, 12.171], [4.353, 1.982, 7.994], [0.433, 1.247, 5.932], [5.031, 0.62, 5.884], [8.786, 10.09, 6.321], [10.173, 9.908, 11.695], [5.236, 8.391, 10.359], [3.62, 8.446, 12.4], [1.553, 7.498, 8.825], [9.752, 8.802, 6.058], [9.444, 0.815, 5.47], [1.853, 4.984, 5.493], [2.695, 4.205, 11.572], [0.146, 5.184, 10.054], [5.191, 8.255, 11.964], [2.377, 2.535, 11.872], [3.051, 3.731, 9.858], [7.295, 10.464, 11.957], [5.257, 2.544, 10.395], [0.121, 3.906, 9.062], [8.699, 10.322, 7.937], [7.566, 8.219, 9.106], [6.019, 4.007, 12.502], [6.525, 5.524, 10.472], [0.318, 6.624, 9.346], [1.482, 1.631, 9.5], [2.088, 3.343, 7.427], [1.242, 4.989, 11.221], [8.404, 9.602, 9.337], [4.38, 3.184, 9.134], [7.741, 3.175, 10.656], [6.785, 1.445, 12.393], [5.295, 6.881, 6.458], [3.533, 0.602, 20.119], [7.776, 0.608, 23.886], [7.447, 9.358, 22.072], [4.821, 5.85, 19.807], [7.355, 0.593, 18.446], [6.052, 7.646, 20.265], [10.216, 0.612, 23.835], [4.919, 9.364, 21.876], [0.801, 0.62, 20.263], [1.981, 3.93, 18.211], [1.085, 4.107, 22.361], [2.525, 4.106, 23.888], [4.966, 7.612, 23.834], [8.921, 5.858, 23.461], [6.075, 5.929, 18.254], [7.775, 4.107, 23.89], [2.198, 2.357, 22.073], [9.899, 2.387, 19.763], [7.402, 7.602, 18.704], [0.736, 2.256, 18.191], [7.367, 4.12, 18.402], [6.036, 0.586, 20.126], [2.526, 0.606, 23.887], [7.309, 0.722, 16.384], [3.586, 4.32, 19.436], [0.818, 4.059, 20.172], [7.448, 2.359, 22.074], [3.67, 5.857, 23.462], [3.671, 9.356, 23.461], [6.335, 4.109, 22.362], [0.819, 7.664, 20.172], [10.061, 5.863, 19.722], [9.916, 9.346, 19.762], [2.198, 9.358, 22.073], [3.266, 2.193, 18.177], [8.627, 6.007, 18.112], [8.82, 4.177, 19.883], [8.805, 0.584, 19.952], [3.601, 7.446, 19.467], [6.048, 4.097, 20.211], [6.023, 2.392, 18.256], [7.408, 3.992, 16.386], [4.668, 2.371, 19.709], [1.084, 0.608, 22.362], [8.921, 2.358, 23.463], [10.216, 4.113, 23.831], [10.17, 2.365, 21.877], [8.8, 7.585, 20.122], [7.776, 7.607, 23.887], [1.085, 7.608, 22.359], [8.921, 9.357, 23.462], [2.525, 7.606, 23.885], [10.169, 9.367, 21.876], [10.169, 5.866, 21.876], [4.679, 9.373, 19.692], [8.542, 2.34, 18.215], [8.519, 9.256, 18.187], [1.986, 7.775, 18.248], [2.198, 5.856, 22.073], [2.077, 0.624, 18.705], [6.335, 7.608, 22.361], [3.29, 9.569, 18.125], [6.334, 0.607, 22.361], [6.037, 9.259, 18.211], [7.448, 5.857, 22.075], [10.216, 7.613, 23.832], [2.503, 7.484, 16.38], [3.67, 2.357, 23.463], [4.92, 2.363, 21.879], [4.965, 4.112, 23.834], [4.966, 0.609, 23.833], [4.919, 5.866, 21.878], [1.017, 5.92, 14.019], [7.063, 9.162, 15.531], [0.774, 9.463, 18.219], [3.675, 9.321, 15.622], [5.608, 2.442, 15.718], [1.054, 5.873, 18.295], [2.362, 4.283, 16.351], [4.088, 5.689, 15.521], [8.768, 10.004, 12.561], [9.168, 2.221, 15.793], [2.3, 2.487, 14.635], [8.259, 5.875, 15.415]]}, "structure_after_r2SCAN": {"cell_angstrom": [10.5, 10.5, 29.0], "elements": "O Si O Si O O O Si Si Si Si O O O O O O O Si O O O O O O O O Si Si O O O Si Si Si Si O O O O O Si O Si Si O O Si O O O Si Si Si O O Si O O O O O O O O O O Si Si O O Si O O O Hf Hf O O O O Hf Hf O O Hf O O O Hf Hf O Hf O O O O O O Hf Hf Hf O Hf Hf O O O O O O O O O Hf Hf Hf O O O O Hf Hf O O O Hf O O Hf O Hf Hf O Hf O O O O Hf O O O O Tl Tl O Tl Tl O O Tl O Tl Tl Tl", "tags": "000111001000100001110011001000101100001100001110000111111100111110111110122111221122221221111121112222111211111111122221222222111121212122122222111111111111", "positions_angstrom": [[5.39, 8.342, 5.744], [2.246, 3.444, 5.828], [2.34, 6.485, 7.812], [2.387, 8.931, 11.437], [9.126, 5.316, 10.583], [6.201, 9.418, 12.536], [1.194, 2.421, 5.11], [0.856, 8.887, 6.326], [7.811, 4.649, 9.946], [4.861, 2.137, 6.442], [2.404, 6.354, 6.183], [0.125, 1.775, 7.435], [9.76, 9.357, 10.193], [1.341, 10.381, 5.889], [5.27, 7.155, 8.06], [6.27, 3.005, 6.454], [5.158, 4.375, 8.303], [3.974, 5.302, 11.429], [1.75, 1.3, 10.998], [5.742, 6.836, 12.512], [3.773, 2.955, 5.535], [7.704, 4.504, 8.338], [0.302, 0.88, 11.657], [2.675, 4.348, 13.294], [3.962, 6.274, 5.814], [1.108, 8.76, 7.924], [2.387, 8.031, 10.101], [6.443, 4.4, 7.307], [5.823, 9.786, 6.358], [7.312, 9.922, 5.769], [7.447, 10.477, 10.332], [1.628, 7.661, 5.588], [5.522, 5.409, 11.714], [6.436, 2.751, 11.459], [0.986, 2.712, 8.415], [5.941, 8.342, 8.915], [6.418, 5.698, 6.315], [5.719, 9.681, 7.986], [2.694, -0.018, 11.106], [0.896, 8.894, 12.167], [4.353, 1.982, 7.994], [0.433, 1.247, 5.932], [5.031, 0.62, 5.884], [8.786, 10.09, 6.321], [10.182, 9.889, 11.67], [5.237, 8.401, 10.352], [3.63, 8.45, 12.391], [1.553, 7.498, 8.825], [9.752, 8.802, 6.058], [9.444, 0.815, 5.47], [1.853, 4.984, 5.493], [2.681, 4.195, 11.585], [0.158, 5.18, 10.068], [5.195, 8.267, 11.953], [2.37, 2.51, 11.822], [3.067, 3.738, 9.858], [7.306, 10.461, 11.943], [5.267, 2.535, 10.382], [0.121, 3.906, 9.062], [8.699, 10.322, 7.937], [7.564, 8.212, 9.095], [6.039, 4.013, 12.469], [6.528, 5.52, 10.447], [0.324, 6.616, 9.347], [1.515, 1.613, 9.459], [2.088, 3.343, 7.427], [1.244, 4.967, 11.227], [8.405, 9.591, 9.33], [4.38, 3.182, 9.13], [7.759, 3.174, 10.642], [6.81, 1.45, 12.376], [5.295, 6.881, 6.458], [3.58, 0.178, 19.754], [7.816, 0.181, 23.519], [7.488, 8.931, 21.706], [4.877, 5.423, 19.445], [7.413, 0.176, 18.071], [6.111, 7.211, 19.898], [10.257, 0.186, 23.468], [4.959, 8.938, 21.51], [0.851, 0.187, 19.891], [2.031, 3.505, 17.944], [1.125, 3.681, 21.994], [2.565, 3.68, 23.521], [5.006, 7.186, 23.468], [8.962, 5.432, 23.094], [6.111, 5.506, 17.884], [7.816, 3.681, 23.523], [2.238, 1.931, 21.707], [9.941, 1.959, 19.399], [7.453, 7.165, 18.332], [0.787, 1.841, 17.84], [7.429, 3.725, 18.019], [6.087, 0.154, 19.758], [2.566, 0.18, 23.521], [7.45, 0.278, 16.002], [3.637, 3.888, 19.135], [0.867, 3.634, 19.816], [7.488, 1.933, 21.707], [3.71, 5.431, 23.096], [3.711, 8.93, 23.094], [6.375, 3.683, 21.996], [0.868, 7.252, 19.811], [10.078, 5.444, 19.36], [9.974, 8.924, 19.392], [2.238, 8.931, 21.706], [3.318, 1.786, 17.827], [8.664, 5.562, 17.776], [8.872, 3.746, 19.529], [8.849, 0.156, 19.572], [3.656, 7.015, 19.12], [6.11, 3.669, 19.832], [6.071, 1.933, 17.882], [7.416, 3.536, 16.015], [4.73, 1.942, 19.345], [1.125, 0.182, 21.995], [8.962, 1.932, 23.096], [10.257, 3.687, 23.465], [10.211, 1.938, 21.51], [8.844, 7.171, 19.755], [7.816, 7.181, 23.52], [1.126, 7.182, 21.993], [8.961, 8.931, 23.095], [2.566, 7.18, 23.519], [10.21, 8.941, 21.509], [10.209, 5.44, 21.509], [4.741, 8.948, 19.337], [8.591, 1.931, 17.854], [8.586, 8.825, 17.81], [2.045, 7.349, 17.914], [2.238, 5.43, 21.706], [2.136, 0.2, 18.337], [6.375, 7.182, 21.995], [3.354, 9.136, 17.773], [6.375, 0.181, 21.994], [6.088, 8.818, 17.844], [7.488, 5.431, 21.708], [10.257, 7.186, 23.465], [2.596, 6.983, 16.069], [3.711, 1.93, 23.096], [4.96, 1.937, 21.512], [5.006, 3.686, 23.467], [5.007, 0.183, 23.467], [4.959, 5.44, 21.511], [0.983, 5.536, 14.726], [7.964, 8.721, 15.193], [0.831, 9.034, 17.848], [4.315, 8.578, 15.531], [5.639, 1.871, 15.406], [1.084, 5.456, 17.96], [2.375, 3.933, 16.079], [4.243, 5.099, 15.059], [8.78, 9.999, 12.547], [9.238, 1.912, 15.448], [2.29, 2.125, 14.414], [7.94, 5.225, 14.533]]}, "run_times": ["melt and quench of 2 cells with the learned potential PET-MAD, 64 runs (156 atoms): 1,839 to 5,260 s each on 4 vCPUs (AMD EPYC, Intel Xeon).", "r²SCAN relaxation, 122 runs (156 atoms): 89 to 1,435 s each on 16 vCPUs (AMD EPYC, Intel Xeon).", "HSE06 single point, 4 runs (156 atoms): 441 to 870 s each on 16 vCPUs (AMD EPYC, Intel Xeon)."]}